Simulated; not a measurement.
{"formula": "LiBaB9O15", "space_group": "R-3c", "property": "an insulator's quasiparticle gap, as photoemission measures it", "method": {"name": "a repeat of G₀W₀, starting from the crystal as relaxed in r²SCAN", "program": "VASP 6.6.1", "settings": {"start": "r²SCAN"}, "as_run": ["G₀W₀ was repeated only on a coarser k-mesh and with the smaller bases, with no estimate of the repeat's own error. The corrections for finer meshes and for the largest basis are our DFT code's in both results, and are unchecked."], "by_quantity": ["band gap, least direct gap: G₀W₀ from r²SCAN"], "the_first_calculation_in_general": "One step of many-body perturbation theory corrects a starting functional's band edges for screened exchange and correlation. Excitons, phonons and spin–orbit coupling, which usually lower absorption edges, are left out. Started from r²SCAN it averaged 0.1 eV above 24 simple solids' measured gaps, and started from HSE06 0.3, scattering by 0.2. From r²SCAN, shallow filled d levels left gaps too narrow, by 1.4 eV in CuCl and 0.5 in ZnO, probably partly because our basis is incomplete. Our DFT code calculates the quasiparticle levels. Our own scripts extrapolate them in plane waves and k-points, interpolate the corrections onto the crystal's denser bands, and for heavy atoms may estimate spin–orbit coupling from its effect in r²SCAN."}, "notes": ["VASP repeated G₀W₀ from r²SCAN on the ground state's structure, with its own PAW files, on 1 k-point. VASP also repeated the runs that extrapolate the basis, up to a cutoff of 165 eV in the screening, on a coarse mesh. The corrections for finer meshes and higher cutoffs are our DFT code's."], "caution": "Some of these results are doubtful; see the notes after them.", "structure": {"cell": {"a": 11.019, "c": 17.066}, "sites": [["Li", "6a", 0, 0, 0.25], ["Ba", "6b", 0, 0, 0], ["B", "18e", 0.4309, 0, 0.25], ["B", "36f", 0.0652, 0.2688, 0.1888], ["O", "18e", 0.1725, 0, 0.25], ["O", "36f", 0.0158, 0.2686, 0.9723], ["O", "36f", 0.1056, 0.5513, 0.7936]], "relaxed_in": "r²SCAN", "starting_structure": "a measured one from the Crystallography Open Database"}, "values": {"band_gap_by_G₀W₀_from_r²SCAN_in_eV": 8.99, "least_direct_gap_by_G₀W₀_from_r²SCAN_in_eV": 8.99, "excess_of_the_least_direct_gap_over_the_band_gap_by_G₀W₀_from_r²SCAN_in_eV": 0}, "notes_on_the_results": {"notes": ["Band gap by G₀W₀: 8.99 eV with VASP's runs in place of those of our DFT code, against 9.02 from our DFT code alone.", "G₀W₀ was repeated only on a coarser k-mesh and with the smaller bases, with no estimate of the repeat's own error. The corrections for finer meshes and for the largest basis are our DFT code's in both results, and are unchecked."]}, "run_times": {"this_calculation": ["VASP, G₀W₀@r²SCAN quasiparticle energies with their ground state, 3 runs (52 atoms, 1 k-point): from 17 min (1,500 bands, 100 eV screening cutoff) to 25 min (3,000 bands, 165 eV screening cutoff) on 60 vCPUs (AMD EPYC), summing to 59 min."]}}